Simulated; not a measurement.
{"material": "amorphous SiO₂/largely crystalline HfO₂ with an oxide layer of 75% Ba and 25% B", "family": "dipole layers between amorphous silica and largely crystalline hafnia", "design": {"dopant": "B", "codopant": "Ba", "share": 75}, "added_cations_1e14_per_cm2": {"B": 1.81, "Ba": 5.44}, "method": "Learned potentials made this structure. NEP89 quenched the two films, and PET-MAD relaxed them, and then, with every mass set to 25 u, melted the middle of the stack at 5000 K, held it at 3200 K for 4.5 ps, cooled it to 1400 K in 9 ps and then to 100 K, and relaxed it. r²SCAN at 500 eV (PAW, Γ point, dipole correction) then relaxed it for up to 12 steps, towards 0.12 eV/Å. Atoms tagged 0 stayed where the potentials put them, and those tagged 2 moved as one body. The undoped stacks' and crystalline oxides' values were calculated beforehand in the DFT code, with the same PAW files. A threshold shift is the vacuum step of a blank, which is the same stack with a layer of HfO₂, less this stack's.", "check_against_measurements": "This method missed its check: for six elements, differences between mean shifts were 0.32 V off, where 0.25 was allowed and predicting no change gives 0.44. That supports a large change's direction, and not its size. The other quantities are unchecked. No measured shift was compared for B. No measured shift was compared for Ba.", "limits": "There is no silicon channel, gate metal or fixed charge, and the layer was put at the interface by hand. The potentials have no explicit long-range electrostatics. PET-MAD's energies favour large dipoles more than r²SCAN's do, so it probably exaggerates differences between layers. The slab's free faces can set its gap. The melt's height is fixed by an assumed volume for each oxide, which the added thickness mostly repeats.", "note": "This is one small glass. Its step scatters from glass to glass by 0.6 to 1.2 V, depending on the layer, so only the mean of many is a prediction. A state's shares are as the DFT code divides it among the atoms, and another division would give other shares.", "zero_of_the_shifts": "The blank only adds HfO₂ to HfO₂, which should shift nothing, yet its vacuum step lies 0.26 ± 0.05 V from that of the stack with no layer, for an unknown cause. So the zero of these shifts is unsure by about that much, and those from the blank were mostly more negative than the measured ones.", "threshold_shift_of_all_cells_V": {"mean": -1.201, "standard_error": 0.093, "cells": 127, "mean_from_the_stack_with_no_layer": -0.94}, "r2SCAN": {"vacuum_step_hafnia_less_silica_eV": -1.34, "slab_gap_eV": 4.299, "highest_filled_state_shares": {"O": 0.93, "Si": 0.04, "Hf": 0.01, "B": 0.0, "Ba": 0.03}, "lowest_empty_state_shares": {"O": 0.38, "Si": 0.0, "Hf": 0.62, "B": 0.0, "Ba": 0.0}, "threshold_shift_V": 0.001, "largest_force_left_eV_per_angstrom": 0.115, "dopants": {"B": {"effective_coordination_number": 2.94, "oxygen_bond_angstrom": 1.375, "share_of_its_oxygens_on_Si": 0.0, "share_of_its_oxygens_on_Hf": 0.8}, "Ba": {"effective_coordination_number": 5.4, "oxygen_bond_angstrom": 2.726, "share_of_its_oxygens_on_Si": 0.57, "share_of_its_oxygens_on_Hf": 0.47}}, "Si_O_Si_bridges": 43, "oxygens_on_one_Si": 10, "O_O_bonds": 0}, "structure_from_the_learned_potentials": {"cell_angstrom": [10.5, 10.5, 30.0], "elements": "O Si O O O O Si O O O Si O O O Si O O Si O Si O Si O O O Si O Si Si O Si Si O O O O Si O O O O O Si O O O O O Si Si Si Si O O O O O O O O Si O O Si Si Si O O Si O Si O Hf O O O Hf Hf Hf O O O Hf Hf O O O Hf Hf O O Hf O O O O Hf O O Hf Hf Hf O O O O O O Hf O Hf O O O O O Hf O Hf Hf O Hf O Hf O O O O O O Hf O Hf O O O O O Hf Hf O O O O B O O Ba O O O Ba O O Ba B O Ba O Ba Ba", "tags": "10101111011001011011101010001011110111000010000100101010010000010110110022222221112212211212111112211222112221112121212121212121221122121211121111111111111111111", "positions_angstrom": [[8.828, 2.458, 13.223], [9.276, 6.598, 9.062], [1.354, 10.142, 10.599], [2.996, 5.014, 5.345], [8.142, 2.968, 10.756], [8.919, 7.377, 13.036], [1.889, 4.418, 14.498], [0.001, 10.402, 12.842], [1.563, 6.036, 7.076], [8.653, 6.335, 10.527], [0.138, 0.51, 11.345], [9.256, 2.443, 7.629], [2.486, 1.594, 9.069], [10.264, 9.214, 15.213], [8.118, 1.306, 7.518], [9.126, 0.49, 10.727], [4.218, 5.306, 12.471], [5.619, 5.34, 8.616], [4.682, 2.905, 11.799], [2.79, 0.323, 10.081], [10.294, 4.209, 11.484], [3.418, 9.474, 7.599], [5.25, 1.074, 13.608], [8.483, 7.932, 8.543], [3.741, 0.589, 11.368], [4.455, 5.193, 6.048], [5.246, 6.572, 5.685], [1.819, 4.564, 6.412], [10.499, 2.499, 16.01], [4.248, 5.209, 7.706], [5.042, 1.319, 12.048], [0.893, 3.468, 10.536], [2.586, 3.426, 13.372], [0.516, 3.808, 15.17], [0.328, 7.123, 9.008], [6.476, 6.731, 12.121], [0.664, 10.27, 14.376], [2.382, 4.074, 10.847], [0.644, 3.569, 8.916], [4.739, 2.2, 7.762], [10.146, 8.079, 6.634], [4.772, 8.794, 7.023], [8.098, 6.444, 12.065], [6.522, 4.073, 8.097], [7.016, 1.912, 6.484], [3.622, 9.763, 9.202], [6.17, 6.789, 8.144], [6.499, 0.938, 11.367], [5.922, 2.996, 7.006], [5.887, 7.631, 6.77], [7.775, 1.418, 10.469], [8.675, 8.676, 7.118], [0.364, 1.21, 15.103], [8.685, 10.321, 7.167], [0.795, 1.97, 11.16], [0.257, 4.085, 6.309], [2.465, 3.141, 6.933], [1.512, 5.87, 13.997], [2.119, 8.528, 7.452], [7.323, 1.287, 8.933], [10.026, 3.853, 7.763], [3.101, 0.407, 6.866], [5.366, 3.873, 5.746], [5.051, 6.354, 11.422], [0.922, 7.451, 7.515], [8.888, 3.57, 12.098], [8.107, 4.891, 12.688], [9.201, 5.213, 8.163], [3.446, 3.915, 12.06], [5.381, 5.328, 10.186], [3.167, 1.871, 7.614], [7.318, 8.254, 6.28], [9.78, 2.506, 23.126], [8.425, 9.51, 24.586], [3.174, 6.006, 24.596], [8.424, 6.005, 24.587], [9.793, 6.005, 23.119], [7.123, 4.253, 24.225], [9.792, 9.507, 23.117], [9.594, 5.949, 20.996], [7.065, 9.548, 20.045], [7.144, 6.017, 20.352], [1.878, 7.756, 24.226], [7.13, 7.756, 24.217], [4.484, 6.028, 21.049], [8.366, 0.77, 22.636], [5.975, 2.508, 24.654], [0.268, 2.458, 19.302], [0.412, 5.822, 19.304], [3.116, 4.248, 22.645], [1.392, 6.063, 17.547], [1.87, 0.758, 24.233], [0.874, 2.312, 17.356], [4.304, 9.528, 21.096], [7.207, 7.638, 18.255], [3.327, 7.507, 15.819], [8.372, 7.734, 20.338], [0.722, 2.506, 24.655], [5.645, 4.254, 22.841], [7.378, 2.318, 17.669], [3.282, 4.457, 20.486], [4.54, 6.006, 23.123], [0.397, 4.254, 22.843], [5.985, 6.011, 24.646], [2.016, 6.373, 20.386], [9.549, 2.51, 21.023], [3.129, 7.758, 22.641], [5.644, 0.76, 22.841], [4.528, 2.507, 23.132], [2.375, 9.185, 19.376], [6.07, 9.286, 18.209], [7.079, 0.295, 17.462], [5.986, 9.505, 24.647], [4.047, 4.95, 18.68], [5.655, 7.758, 22.829], [7.051, 4.274, 18.446], [7.123, 0.759, 24.224], [9.79, 7.478, 18.942], [4.54, 9.508, 23.125], [3.366, 0.752, 20.536], [3.166, 2.509, 24.614], [3.466, 7.739, 20.504], [8.367, 4.247, 22.637], [8.128, 4.198, 20.354], [0.733, 6.01, 24.65], [2.774, 9.441, 17.064], [3.174, 9.509, 24.597], [1.588, 1.131, 19.942], [0.396, 0.76, 22.842], [3.115, 0.77, 22.646], [5.977, 5.972, 18.545], [6.05, 2.551, 16.287], [1.872, 4.253, 24.232], [8.417, 2.508, 24.605], [3.085, 4.358, 15.637], [0.407, 7.757, 22.833], [4.118, 2.574, 20.883], [8.38, 7.758, 22.632], [8.263, 0.654, 20.519], [3.308, 5.831, 16.936], [9.474, 9.475, 20.976], [0.732, 9.503, 24.648], [5.015, 9.186, 16.359], [1.512, 3.978, 19.813], [3.771, 8.658, 16.332], [5.396, 5.871, 16.643], [7.174, 2.296, 19.932], [9.913, 6.654, 15.226], [4.113, 7.57, 11.163], [9.596, 4.217, 18.957], [9.288, 1.079, 18.836], [3.74, 1.235, 15.647], [4.174, 0.081, 18.65], [2.218, 9.988, 14.24], [0.112, 9.61, 17.863], [3.143, 9.689, 18.373], [4.605, 7.694, 18.813], [5.976, 4.422, 14.621], [8.91, 2.572, 16.333], [2.136, 7.934, 12.485], [7.783, 0.539, 14.359]]}, "structure_after_r2SCAN": {"cell_angstrom": [10.5, 10.5, 30.0], "elements": "O Si O O O O Si O O O Si O O O Si O O Si O Si O Si O O O Si O Si Si O Si Si O O O O Si O O O O O Si O O O O O Si Si Si Si O O O O O O O O Si O O Si Si Si O O Si O Si O Hf O O O Hf Hf Hf O O O Hf Hf O O O Hf Hf O O Hf O O O O Hf O O Hf Hf Hf O O O O O O Hf O Hf O O O O O Hf O Hf Hf O Hf O Hf O O O O O O Hf O Hf O O O O O Hf Hf O O O O B O O Ba O O O Ba O O Ba B O Ba O Ba Ba", "tags": "10101111011001011011101010001011110111000010000100101010010000010110110022222221112212211212111112211222112221112121212121212121221122121211121111111111111111111", "positions_angstrom": [[8.722, 2.512, 13.167], [9.276, 6.598, 9.062], [1.394, 10.166, 10.602], [2.996, 5.014, 5.345], [8.182, 3.039, 10.693], [8.864, 7.504, 13.064], [2.025, 4.488, 14.307], [-0.016, 10.454, 12.782], [1.563, 6.036, 7.076], [8.69, 6.385, 10.54], [0.179, 0.553, 11.296], [9.256, 2.443, 7.629], [2.486, 1.594, 9.069], [10.624, 9.094, 15.046], [8.118, 1.306, 7.518], [9.174, 0.557, 10.661], [4.262, 5.368, 12.404], [5.619, 5.34, 8.616], [4.76, 2.986, 11.58], [2.821, 0.336, 10.082], [10.351, 4.24, 11.473], [3.418, 9.474, 7.599], [5.291, 1.329, 13.561], [8.483, 7.932, 8.543], [3.796, 0.629, 11.353], [4.455, 5.193, 6.048], [5.246, 6.572, 5.685], [1.819, 4.564, 6.412], [10.517, 2.622, 15.754], [4.248, 5.209, 7.706], [5.085, 1.429, 11.984], [0.941, 3.501, 10.517], [2.689, 3.477, 13.194], [0.637, 3.78, 14.793], [0.328, 7.123, 9.008], [6.51, 6.765, 12.097], [0.663, 10.414, 14.293], [2.437, 4.131, 10.715], [0.644, 3.569, 8.916], [4.739, 2.2, 7.762], [10.146, 8.079, 6.634], [4.772, 8.794, 7.023], [8.131, 6.533, 12.065], [6.522, 4.073, 8.097], [7.016, 1.912, 6.484], [3.622, 9.763, 9.202], [6.17, 6.789, 8.144], [6.554, 0.983, 11.364], [5.922, 2.996, 7.006], [5.887, 7.631, 6.77], [7.816, 1.477, 10.449], [8.675, 8.676, 7.118], [-0.102, 1.144, 15.085], [8.685, 10.321, 7.167], [0.852, 2.01, 11.161], [0.257, 4.085, 6.309], [2.465, 3.141, 6.933], [1.66, 5.981, 13.939], [2.119, 8.528, 7.452], [7.323, 1.287, 8.933], [10.026, 3.853, 7.763], [3.101, 0.407, 6.866], [5.366, 3.873, 5.746], [5.085, 6.438, 11.391], [0.922, 7.451, 7.515], [8.924, 3.621, 12.054], [8.218, 4.977, 12.66], [9.201, 5.213, 8.163], [3.533, 3.992, 11.899], [5.388, 5.375, 10.178], [3.167, 1.871, 7.614], [7.318, 8.254, 6.28], [10.22, 2.753, 22.761], [8.866, 9.757, 24.222], [3.615, 6.253, 24.231], [8.865, 6.253, 24.223], [10.233, 6.252, 22.754], [7.564, 4.5, 23.86], [10.233, 9.754, 22.753], [10.015, 6.18, 20.65], [7.536, 9.736, 19.637], [7.563, 6.32, 19.988], [2.318, 8.003, 23.861], [7.57, 8.004, 23.853], [4.923, 6.257, 20.666], [8.807, 1.017, 22.271], [6.416, 2.755, 24.289], [0.653, 2.696, 18.93], [0.85, 6.056, 18.975], [3.557, 4.496, 22.28], [1.806, 6.361, 17.229], [2.311, 1.005, 23.868], [1.109, 2.442, 16.948], [4.742, 9.766, 20.735], [7.592, 7.818, 17.74], [3.776, 7.721, 15.348], [8.802, 7.976, 20.003], [1.163, 2.753, 24.291], [6.086, 4.501, 22.476], [7.586, 2.516, 17.463], [3.686, 4.697, 20.117], [4.981, 6.254, 22.759], [0.837, 4.501, 22.478], [6.425, 6.258, 24.281], [2.427, 6.588, 20.104], [9.973, 2.748, 20.655], [3.57, 8.005, 22.277], [6.085, 1.007, 22.477], [4.969, 2.755, 22.768], [2.808, 9.409, 19.057], [6.521, 9.484, 17.814], [7.528, 0.475, 17.033], [6.426, 9.752, 24.283], [4.38, 5.251, 18.306], [6.096, 8.005, 22.465], [7.404, 4.511, 18.218], [7.564, 1.006, 23.86], [10.17, 7.682, 18.584], [4.98, 9.755, 22.761], [3.79, 0.986, 20.165], [3.607, 2.756, 24.249], [3.889, 7.967, 20.163], [8.808, 4.494, 22.272], [8.544, 4.49, 20.013], [1.174, 6.257, 24.285], [3.246, 9.523, 16.753], [3.614, 9.756, 24.233], [2.034, 1.396, 19.512], [0.837, 1.008, 22.478], [3.556, 1.017, 22.282], [6.34, 6.211, 18.167], [6.097, 2.737, 16.299], [2.312, 4.5, 23.867], [8.857, 2.755, 24.24], [3.233, 4.419, 15.442], [0.848, 8.004, 22.468], [4.53, 2.812, 20.499], [8.82, 8.006, 22.267], [8.692, 0.877, 20.178], [3.66, 6.022, 16.515], [9.927, 9.716, 20.621], [1.173, 9.751, 24.284], [5.477, 9.37, 15.952], [1.945, 4.207, 19.369], [4.236, 8.842, 15.942], [5.742, 5.994, 16.27], [7.537, 2.48, 19.644], [9.946, 6.642, 15.192], [4.185, 7.683, 11.157], [10.005, 4.486, 18.621], [9.673, 1.298, 18.502], [3.797, 1.589, 15.646], [4.604, 0.29, 18.279], [2.236, 10.543, 14.213], [0.544, 9.814, 17.578], [3.608, 9.844, 18.043], [5.04, 7.969, 18.473], [6.225, 4.259, 14.317], [9.037, 3.075, 16.19], [2.465, 8.173, 12.802], [7.738, 0.32, 14.163]]}, "run_times": ["melt and quench of 2 cells with the learned potential PET-MAD, 64 runs (161 atoms): 2,412 to 5,776 s each on 4 vCPUs (AMD EPYC, Intel Xeon).", "r²SCAN relaxation, 127 runs (161 atoms): 145 to 1,361 s each on 16 vCPUs (AMD EPYC, Intel Xeon).", "HSE06 single point, 4 runs (161 atoms): 415 to 1,049 s each on 16 vCPUs (AMD EPYC, Intel Xeon)."]}